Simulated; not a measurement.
{"material": "amorphous SiO₂/largely crystalline HfO₂ with an oxide layer of 75% Y and 25% Ge", "family": "dipole layers between amorphous silica and largely crystalline hafnia", "design": {"dopant": "Y", "codopant": "Ge", "share": 25}, "added_cations_1e14_per_cm2": {"Ge": 1.81, "Y": 5.44}, "method": "Learned potentials made this structure. NEP89 quenched the two films, and PET-MAD relaxed them, and then, with every mass set to 25 u, melted the middle of the stack at 5000 K, held it at 3200 K for 4.5 ps, cooled it to 1400 K in 9 ps and then to 100 K, and relaxed it. r²SCAN at 500 eV (PAW, Γ point, dipole correction) then relaxed it for up to 12 steps, towards 0.12 eV/Å. Atoms tagged 0 stayed where the potentials put them, and those tagged 2 moved as one body. The undoped stacks' and crystalline oxides' values were calculated beforehand in the DFT code, with the same PAW files. A threshold shift is the vacuum step of a blank, which is the same stack with a layer of HfO₂, less this stack's.", "check_against_measurements": "This method missed its check: for six elements, differences between mean shifts were 0.32 V off, where 0.25 was allowed and predicting no change gives 0.44. That supports a large change's direction, and not its size. The other quantities are unchecked. No measured shift was compared for Ge. Measured with Y alone, in other stacks: −0.14 V for 0.1 nm of its oxide, and −0.22 V for 0.7 nm (Zheng et al., IEEE Transactions on Electron Devices, 2022).", "limits": "There is no silicon channel, gate metal or fixed charge, and the layer was put at the interface by hand. The potentials have no explicit long-range electrostatics. PET-MAD's energies favour large dipoles more than r²SCAN's do, so it probably exaggerates differences between layers. The slab's free faces can set its gap. The melt's height is fixed by an assumed volume for each oxide, which the added thickness mostly repeats.", "note": "This is one small glass. Its step scatters from glass to glass by 0.6 to 1.2 V, depending on the layer, so only the mean of many is a prediction. A state's shares are as the DFT code divides it among the atoms, and another division would give other shares.", "zero_of_the_shifts": "The blank only adds HfO₂ to HfO₂, which should shift nothing, yet its vacuum step lies 0.26 ± 0.05 V from that of the stack with no layer, for an unknown cause. So the zero of these shifts is unsure by about that much, and those from the blank were mostly more negative than the measured ones.", "threshold_shift_of_all_cells_V": {"mean": -0.322, "standard_error": 0.075, "cells": 128, "mean_from_the_stack_with_no_layer": -0.057}, "r2SCAN": {"vacuum_step_hafnia_less_silica_eV": -3.106, "slab_gap_eV": 3.312, "highest_filled_state_shares": {"O": 0.95, "Si": 0.03, "Hf": 0.0, "Y": 0.02, "Ge": 0.0}, "lowest_empty_state_shares": {"O": 0.4, "Si": 0.0, "Hf": 0.6, "Y": 0.0, "Ge": 0.01}, "threshold_shift_V": 1.816, "largest_force_left_eV_per_angstrom": 0.468, "dopants": {"Ge": {"effective_coordination_number": 5.58, "oxygen_bond_angstrom": 1.879, "share_of_its_oxygens_on_Si": 0.1, "share_of_its_oxygens_on_Hf": 0.9}, "Y": {"effective_coordination_number": 5.65, "oxygen_bond_angstrom": 2.292, "share_of_its_oxygens_on_Si": 0.48, "share_of_its_oxygens_on_Hf": 0.63}}, "Si_O_Si_bridges": 40, "oxygens_on_one_Si": 16, "O_O_bonds": 0}, "structure_from_the_learned_potentials": {"cell_angstrom": [10.5, 10.5, 29.0], "elements": "O Si O Si O O O Si Si Si Si O O O O O O O Si O O O O O O O O Si Si O O O Si Si Si Si O O O O O Si O Si Si O O Si O O O Si Si Si O O Si O O O O O O O O O O Si Si O O Si O O O Hf Hf O O O O Hf Hf O O Hf O O O Hf Hf O Hf O O O O O O Hf Hf Hf O Hf Hf O O O O O O O O O Hf Hf Hf O O O O Hf Hf O O O Hf O O Hf O Hf Hf O Hf O O O O Hf O O O O O O O Y Ge Y O Ge O O O O O O O Y O Y O Y Y", "tags": "000111001000100001110011001000101100001100001110000111111100111110111110122111221122221221111121112222111211111111122221222222111121212122122222111111111111111111111", "positions_angstrom": [[5.39, 8.342, 5.69], [2.246, 3.444, 5.773], [2.34, 6.485, 7.757], [3.6, 8.78, 10.739], [9.02, 7.389, 11.67], [8.713, 10.449, 15.848], [1.194, 2.421, 5.056], [0.856, 8.887, 6.272], [8.942, 4.035, 9.288], [4.861, 2.137, 6.388], [2.404, 6.354, 6.128], [0.125, 1.775, 7.381], [9.522, 9.665, 10.405], [1.341, 10.381, 5.834], [5.27, 7.155, 8.005], [6.27, 3.005, 6.4], [5.158, 4.375, 8.248], [3.633, 3.896, 10.191], [2.416, 1.117, 10.866], [7.245, 7.3, 16.721], [3.773, 2.955, 5.481], [7.704, 4.504, 8.284], [8.9, 9.768, 13.077], [4.529, 4.381, 12.8], [3.962, 6.274, 5.76], [1.108, 8.76, 7.869], [2.586, 7.783, 9.956], [6.443, 4.4, 7.253], [5.823, 9.786, 6.303], [7.312, 9.922, 5.714], [7.302, 0.392, 10.179], [1.628, 7.661, 5.533], [9.58, 4.14, 15.494], [7.22, 1.96, 10.648], [0.986, 2.712, 8.361], [5.941, 8.342, 8.861], [6.418, 5.698, 6.26], [5.719, 9.681, 7.932], [3.055, 10.258, 10.302], [0.568, 8.523, 12.325], [4.353, 1.982, 7.939], [0.433, 1.247, 5.877], [5.031, 0.62, 5.83], [8.786, 10.09, 6.267], [9.598, 8.942, 11.846], [5.107, 8.504, 10.216], [3.592, 8.615, 12.326], [1.553, 7.498, 8.771], [9.752, 8.802, 6.004], [9.444, 0.815, 5.415], [1.853, 4.984, 5.438], [3.511, 3.565, 11.818], [9.963, 6.315, 10.737], [6.416, 7.417, 15.325], [1.457, 0.85, 12.182], [2.061, 3.677, 12.601], [8.677, 9.292, 14.634], [5.885, 2.552, 9.965], [0.121, 3.906, 9.008], [8.699, 10.322, 7.882], [7.522, 8.395, 9.215], [7.247, 8.541, 14.515], [8.829, 5.242, 10.343], [0.159, 6.944, 9.414], [1.667, 1.879, 9.618], [2.088, 3.343, 7.372], [0.503, 5.697, 11.76], [8.264, 9.862, 9.382], [4.656, 3.14, 9.13], [8.537, 2.607, 9.899], [6.077, 6.02, 14.583], [5.295, 6.881, 6.403], [3.608, 4.513, 16.492], [7.793, 0.497, 23.94], [7.465, 9.247, 22.127], [10.167, 5.612, 19.783], [10.171, 2.24, 19.769], [0.232, 7.555, 20.163], [10.234, 0.502, 23.889], [4.936, 9.253, 21.931], [3.0, 2.086, 14.83], [7.381, 4.221, 18.338], [1.102, 3.997, 22.416], [2.542, 3.995, 23.942], [4.983, 7.501, 23.889], [8.938, 5.747, 23.516], [3.646, 1.925, 11.617], [7.793, 3.997, 23.944], [2.215, 2.247, 22.128], [4.775, 2.352, 19.746], [0.116, 0.59, 16.37], [0.82, 3.958, 20.317], [2.966, 5.553, 18.136], [5.629, 8.818, 18.177], [2.543, 0.496, 23.942], [8.895, 3.76, 19.546], [0.83, 0.445, 20.246], [3.599, 0.639, 20.188], [7.465, 2.248, 22.128], [3.687, 5.746, 23.517], [3.688, 9.245, 23.516], [6.352, 3.998, 22.417], [0.987, 5.75, 18.256], [4.344, 2.393, 16.232], [9.862, 9.366, 19.668], [2.215, 9.247, 22.127], [6.23, 2.489, 18.274], [8.86, 0.768, 19.296], [6.212, 4.161, 20.327], [8.821, 4.568, 14.118], [0.12, 5.399, 15.67], [5.046, 0.408, 16.685], [8.092, 8.8, 18.895], [6.158, 7.402, 20.288], [2.238, 0.571, 18.664], [1.101, 0.497, 22.416], [8.939, 2.247, 23.517], [10.234, 4.002, 23.886], [10.188, 2.254, 21.932], [4.864, 8.001, 15.431], [7.793, 7.497, 23.941], [1.102, 7.497, 22.414], [8.938, 9.247, 23.516], [2.542, 7.495, 23.94], [10.186, 9.256, 21.93], [10.186, 5.756, 21.93], [4.642, 9.238, 19.929], [0.632, 1.809, 17.983], [3.882, 4.291, 19.579], [3.981, 9.17, 16.835], [2.215, 5.745, 22.127], [1.397, 2.193, 13.768], [6.352, 7.497, 22.416], [3.464, 2.127, 18.172], [6.352, 0.496, 22.415], [8.372, 6.124, 18.892], [7.465, 5.746, 22.13], [10.234, 7.502, 23.886], [3.084, 9.214, 18.703], [3.688, 2.246, 23.518], [4.937, 2.252, 21.933], [4.983, 4.001, 23.888], [4.983, 0.498, 23.888], [4.936, 5.755, 21.932], [0.781, 0.349, 14.581], [6.038, 0.361, 20.081], [3.762, 6.851, 19.611], [0.733, 7.352, 16.585], [5.063, 5.684, 20.05], [6.673, 3.932, 13.577], [0.202, 9.501, 17.836], [7.032, 7.364, 18.511], [9.844, 8.223, 15.036], [8.55, 3.95, 16.752], [5.911, 5.78, 18.355], [2.933, 7.185, 16.95], [1.892, 7.221, 14.532], [2.297, 10.362, 16.614], [10.444, 2.712, 15.256], [7.022, 0.24, 18.046], [5.89, 3.024, 15.323], [3.79, 5.956, 14.755], [7.193, 2.361, 12.19], [10.41, 6.425, 13.596], [2.02, 9.274, 13.544]]}, "structure_after_r2SCAN": {"cell_angstrom": [10.5, 10.5, 29.0], "elements": "O Si O Si O O O Si Si Si Si O O O O O O O Si O O O O O O O O Si Si O O O Si Si Si Si O O O O O Si O Si Si O O Si O O O Si Si Si O O Si O O O O O O O O O O Si Si O O Si O O O Hf Hf O O O O Hf Hf O O Hf O O O Hf Hf O Hf O O O O O O Hf Hf Hf O Hf Hf O O O O O O O O O Hf Hf Hf O O O O Hf Hf O O O Hf O O Hf O Hf Hf O Hf O O O O Hf O O O O O O O Y Ge Y O Ge O O O O O O O Y O Y O Y Y", "tags": "000111001000100001110011001000101100001100001110000111111100111110111110122111221122221221111121112222111211111111122221222222111121212122122222111111111111111111111", "positions_angstrom": [[5.39, 8.342, 5.69], [2.246, 3.444, 5.773], [2.34, 6.485, 7.757], [3.591, 8.814, 10.71], [9.239, 7.22, 11.64], [8.683, 9.882, 15.798], [1.194, 2.421, 5.056], [0.856, 8.887, 6.272], [8.939, 3.967, 9.24], [4.861, 2.137, 6.388], [2.404, 6.354, 6.128], [0.125, 1.775, 7.381], [9.587, 9.52, 10.364], [1.341, 10.381, 5.834], [5.27, 7.155, 8.005], [6.27, 3.005, 6.4], [5.158, 4.375, 8.248], [3.71, 3.752, 10.251], [2.266, 1.056, 10.816], [7.54, 6.671, 16.546], [3.773, 2.955, 5.481], [7.704, 4.504, 8.284], [8.977, 9.488, 13.049], [4.974, 4.011, 12.69], [3.962, 6.274, 5.76], [1.108, 8.76, 7.869], [2.565, 7.789, 9.977], [6.443, 4.4, 7.253], [5.823, 9.786, 6.303], [7.312, 9.922, 5.714], [7.321, 0.236, 10.098], [1.628, 7.661, 5.533], [9.798, 3.992, 15.212], [7.295, 1.797, 10.515], [0.986, 2.712, 8.361], [5.941, 8.342, 8.861], [6.418, 5.698, 6.26], [5.719, 9.681, 7.932], [3.01, 10.267, 10.238], [0.741, 8.444, 12.323], [4.353, 1.982, 7.939], [0.433, 1.247, 5.877], [5.031, 0.62, 5.83], [8.786, 10.09, 6.267], [9.77, 8.782, 11.787], [5.098, 8.527, 10.202], [3.652, 8.714, 12.292], [1.553, 7.498, 8.771], [9.752, 8.802, 6.004], [9.444, 0.815, 5.415], [1.853, 4.984, 5.438], [3.708, 3.438, 11.864], [10.056, 6.137, 10.64], [6.753, 6.732, 15.133], [1.193, 0.895, 12.018], [2.524, 3.814, 12.983], [8.877, 8.824, 14.518], [5.917, 2.451, 9.965], [0.121, 3.906, 9.008], [8.699, 10.322, 7.882], [7.536, 8.297, 9.171], [7.837, 7.611, 14.283], [8.847, 5.113, 10.362], [0.161, 6.874, 9.337], [1.675, 1.888, 9.573], [2.088, 3.343, 7.372], [0.673, 5.476, 11.559], [8.322, 9.732, 9.342], [4.719, 3.098, 9.116], [8.549, 2.485, 9.715], [6.243, 5.314, 14.615], [5.295, 6.881, 6.403], [3.773, 3.651, 16.208], [8.02, -0.341, 23.659], [7.692, 8.409, 21.846], [10.454, 4.804, 19.45], [10.398, 1.43, 19.472], [0.491, 6.72, 19.929], [10.46, -0.336, 23.608], [5.163, 8.415, 21.65], [3.304, 1.246, 14.572], [7.597, 3.442, 17.966], [1.329, 3.159, 22.135], [2.769, 3.158, 23.661], [5.21, 6.663, 23.608], [9.165, 4.909, 23.235], [3.414, 1.82, 11.762], [8.02, 3.159, 23.663], [2.442, 1.409, 21.847], [5.01, 1.468, 19.473], [0.23, -0.362, 16.213], [1.05, 3.133, 20.035], [3.304, 4.737, 17.829], [5.859, 8.024, 17.955], [2.77, -0.342, 23.661], [9.181, 2.929, 19.074], [1.083, -0.351, 20.011], [3.798, -0.268, 19.92], [7.692, 1.41, 21.848], [3.914, 4.908, 23.236], [3.915, 8.407, 23.235], [6.579, 3.16, 22.136], [1.354, 5.033, 18.001], [4.582, 1.64, 15.985], [10.074, 8.553, 19.505], [2.442, 8.409, 21.846], [6.48, 1.682, 18.041], [9.107, -0.064, 19.088], [6.482, 3.358, 20.056], [9.038, 4.447, 13.85], [0.117, 5.344, 15.585], [5.266, -0.342, 16.506], [8.344, 7.991, 18.724], [6.44, 6.557, 20.027], [2.449, -0.301, 18.431], [1.328, -0.341, 22.135], [9.166, 1.409, 23.236], [10.46, 3.164, 23.605], [10.414, 1.416, 21.651], [5.326, 7.55, 15.053], [8.02, 6.659, 23.66], [1.33, 6.659, 22.133], [9.165, 8.409, 23.235], [2.769, 6.657, 23.659], [10.414, 8.418, 21.649], [10.413, 4.918, 21.65], [4.786, 8.283, 19.641], [0.832, 0.936, 17.691], [4.148, 3.49, 19.302], [4.321, 8.403, 16.5], [2.442, 4.908, 21.846], [1.692, 1.961, 13.66], [6.579, 6.659, 22.135], [3.659, 1.275, 17.942], [6.579, -0.342, 22.134], [8.598, 5.301, 18.683], [7.692, 4.908, 21.849], [10.461, 6.664, 23.606], [3.276, 8.36, 18.352], [3.915, 1.408, 23.237], [5.164, 1.415, 21.652], [5.21, 3.163, 23.608], [5.21, -0.34, 23.607], [5.163, 4.918, 21.651], [0.868, 0.22, 14.522], [6.246, -0.423, 19.867], [4.06, 6.106, 19.405], [1.266, 6.897, 16.469], [5.336, 4.854, 19.779], [7.009, 3.428, 13.579], [0.565, 8.704, 17.773], [7.309, 6.562, 18.302], [10.332, 8.212, 15.036], [8.712, 3.503, 16.346], [6.136, 4.988, 18.062], [3.456, 6.324, 16.627], [2.185, 6.804, 14.356], [2.454, 9.255, 16.145], [10.882, 2.831, 14.89], [7.241, -0.556, 17.84], [6.164, 2.318, 15.206], [3.946, 5.26, 14.464], [7.419, 2.039, 12.067], [10.693, 6.207, 13.416], [2.202, 9.017, 13.713]]}, "run_times": ["melt and quench of 2 cells with the learned potential PET-MAD, 64 runs (165 atoms): 2,286 to 6,324 s each on 4 vCPUs (AMD EPYC, Intel Xeon).", "r²SCAN relaxation, 128 runs (165 atoms): 93 to 1,275 s each on 16 vCPUs (AMD EPYC, Intel Xeon).", "HSE06 single point, 4 runs (165 atoms): 415 to 929 s each on 16 vCPUs (AMD EPYC, Intel Xeon)."]}